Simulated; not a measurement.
{"title": "Selective deposition: binding and first reactions of Hf(MeCp)₂Me(OMe) [methoxo(methyl)bis(methylcyclopentadienyl)hafnium] on α-cristobalite SiO₂(101) with 4.9 NH₂ per nm²", "notation": "A star marks what is bound to the surface. MeCp is methylcyclopentadienyl, Me is methyl and OMe is methoxo.", "series": [{"series": "Selective deposition: Hf(MeCp)₂Me(OMe) [methoxo(methyl)bis(methylcyclopentadienyl)hafnium] on each surface", "what_changes": "the surface"}, {"series": "Selective deposition: each precursor on α-cristobalite SiO₂(101) with 4.9 NH₂ per nm²", "what_changes": "the precursor"}], "method": {"slab": "The slab was cut from the bulk crystal, with two sheets of tetrahedra. Its lowest layers are held at the bulk's places, and their cut bonds are capped with H. Its top was annealed with the learned potential PET-MAD-S 1.6, and r²SCAN+rVV10 then chose among several forms. For this record DFT relaxed all but the 40 held atoms of the slab's 120 (Si₃₂N₈H₂₄O₅₆), in a periodic cell of 12.86 by 12.86 Å at 99° (1.63 nm²) that is 32.5 Å high.", "dft": "Plane-wave PAW DFT, with a cutoff of 540 eV (around which the plane waves fade out), the Γ point alone, Gaussian smearing of 0.01 eV and a dipole correction. Each gas is one molecule in a box, at the same cutoff. Structures were converged on r²SCAN+rVV10's own forces, to 0.03 eV/Å unless a doubt says otherwise, by our optimiser, in which a learned potential only chooses the next point. Each energy is then a single point with a search for lower electronic states, magnetic ones included. The values in HSE06-D3(BJ), optB88-vdW, rev-vdW-DF2 and ωB97M-V are such single points on r²SCAN+rVV10's structures, and not those methods' own minima or saddles.", "search_for_poses": "Poses of the whole molecule were proposed by the learned potential PET-MAD-S 1.6.0 and another learned potential, from 240 starts and by brief heating. DFT relaxed 6 of the lowest. The bound state is the lowest that stayed whole, of those and of the reactions' own starts, and a lower one may exist.", "search_for_reactions": "The sorts of reaction were chosen by rule, from the molecule's groups and the face's sites. Each was searched with the potential PET-MAD (PET-MAD-S 1.6, learned from r²SCAN without spin), with D3(BJ) added, from many docked starts at a few sites of each kind and from the lowest poses, by climbing from half-made bonds and by driving them. A second search with a learned potential proposed further paths. DFT followed the likeliest paths of the likeliest sorts, going by their tops and by how firmly their products are held. A product is its own path's, and a lower one may lie at another site. A saddle has a negative curvature in DFT, and was followed down on both sides. No barrier was searched for between the gas, the bound state and a path's own start. A lower path, or another reaction altogether, may exist.", "warnings": "The optimiser's points go through the program's interface for dynamics, which can warn of a trajectory's energy whenever the search jumps to an unrelated structure. A real change of electronic state at a given structure shows against its single point, and is then listed as a doubt.", "states": "All of these are r²SCAN+rVV10's, unless a key names another method. An atom's number is its place in the cell, and a bonded neighbour is any atom within about 1.3 times the sum of the covalent radii, which at a saddle can be a mere contact. Energies count from the surface before the step, with any arriving gas far away. An imaginary wavenumber is from DFT's curvature along a direction that the optimiser's model gave, so its size is a lower limit. A slab's gap and edges are those of the whole thin slab at its k-points, surface states and underside included, so they aren't the material's own. Where a molecule has no bound empty level, its LUMO is a state of its box. The dipole is the whole cell's, and is positive where its positive end is on top. Lists of vibrations hold the other atoms still, and so can give a smaller imaginary one. Positions are those of the molecule and the atoms that hold it, with the vacuum along +z."}, "known_errors": ["This method's transition states missed our check against measurements: r²SCAN+rVV10 put 18 of 19, mostly of small molecules on silicon and metals, lower against the gas than experiments do, and was off by 0.38 eV on average (76% of their mean size, or 3.7 decades in a rate at 250 °C), and rev-vdW-DF2 by 0.30 eV (59%). A second check judged r²SCAN+rVV10's mean errors by pass marks that we fixed beforehand. Its measurements are mostly of small molecules, and its desorptions mostly of weakly bound ones, near 200 K. The 55 free-energy barriers to desorption from metals were 22% off, mostly too high, which passes, but is no better than guessing one value for all (rev-vdW-DF2 was 30% off, mostly too low, and misses). Without Au and Ag r²SCAN+rVV10's error is 32%, which would miss. The 31 on bare oxides and graphite were 18% off, which passes (rev-vdW-DF2 was 29% off, and misses). The 20 prefactors of desorption were 1.5 decades off, mostly too high, which only just passes, but is no better than guessing one value for all. The 16 free-energy barriers to a first reaction on metals were 26% off, mostly too low, which misses (rev-vdW-DF2 was 26% off, mostly too low, and misses). The 14 free-energy barriers to a layer's decomposition on metals were 51% off, mostly too high, which misses, and is no better than guessing one value for all (rev-vdW-DF2 was 50% off, and misses). The worst was four times too high, in a perfect layer that left its fragments no free site, and 3 more layers gave no value. The 10 chances that a precursor reacts at a collision were 4.2 decades off, too high in 8, which misses, and is no better than guessing one value for all (rev-vdW-DF2 was 4.0 decades off, too high in 8, and misses). About half of those references are our estimates from the dose that saturates a face, whereas the calculation is for its best site. The 12 chances that H₂ or CH₄ reacts at a collision with a metal were 1.6 decades off, too high in 12, which passes (rev-vdW-DF2 was 1.0 decades off, too high in 10, and passes). The 43 full layers' densities were 27% off, which misses. On metals the outcome was right for 42 of 43 molecules that react on heating, and 18 of 27 that leave whole, which misses. Another 5 of its slowest cases hadn't ended. No rate was checked for a precursor of Mo, Ru or Hf, on a native oxide, or for any precursor on a layer.", "In r²SCAN+rVV10, 39 bound states moved by 0.02 eV on average (1% of the binding), and by 0.2 eV at most. The tops of 34 fastest reactions moved by 0.11 eV (11% of the barrier): four were lower by 0.1 to 0.5 eV, and three were higher, the worst by 0.8 and 1.2 eV. Once a slower reaction's top fell by 0.5 eV, which made it the fastest. Both searches share their potentials and their rules for sites, so they can miss the same path.", "Outside the rates, energies are electronic ones, extrapolated to no smearing, with no zero-point, thermal or entropy terms and no spin–orbit coupling. They hold for this slab and coverage, and the slab's size wasn't varied for this case.", "The face is one ideal slab, without steps, defects or impurities other than any that its description names, and it carries one such molecule in each cell.", "These are calculated steps on ideal slabs, and no forecast of whether or where a film grows, even where the methods agree. A rule that we built on such steps called 22 of 50 published cases of selective deposition rightly (44%), where always saying “no selectivity” gets 25.", "The aminated cristobalite slab isn't in its lowest form. The values here count from the slab as it was prepared, unless they say otherwise. We didn't test whether a state has taken a lower form."], "doubts": ["Some of these results are doubtful; see the notes after them."], "binding": {"value": {"quantity": "adsorption energy, which is negative where it binds. With its sign turned it's the barrier to desorption, if none lies in the way of adsorption", "eV": {"r²SCAN+rVV10": -0.96, "HSE06-D3(BJ)": -1.04, "optB88-vdW": -1.15, "rev-vdW-DF2": -0.82, "ωB97M-V": -1.05}, "agreement": "The slab's 5 methods with dispersion agree on the sign, and span 0.33 eV, or 34% of r²SCAN+rVV10's value."}, "relaxed_poses_above_the_lowest_in_r²SCAN+rVV10_eV": "0.00, 0.01, 0.01, 0.03, 0.04, 0.10. These are the relaxations' own energies, before any search for a lower magnetic state.", "held_by": "no bond or hydrogen bond, going by distances", "shortest_distances_Å": {"its Hf to the face's H": 3.14}, "states": {"the surface alone": {"bonded_neighbours_Å": {"H108": "N100 1.01"}, "bader_charges_e": {"H108": 0.38}, "gap_eV": {"r²SCAN+rVV10": 5.43, "HSE06-D3(BJ)": 6.09}, "band_edges_from_the_vacuum_eV": {"r²SCAN+rVV10": {"highest_filled": -5.94, "lowest_empty": -0.5}, "HSE06-D3(BJ)": {"highest_filled": -6.7, "lowest_empty": -0.61}}, "dipole_e_Å": 1.29}, "the free molecule": {"bonded_neighbours_Å": {"Hf121": "O153 1.93, 11 C at 2.26 to 2.56", "O153": "C152 1.39, Hf121 1.93"}, "bader_charges_e": {"Hf121": 2.27, "O153": -1.24}, "homo_lumo_gap_eV": {"r²SCAN+rVV10": 4.4, "HSE06-D3(BJ)": 5.19}}, "the bound molecule": {"bonded_neighbours_Å": {"H108": "N100 1.01", "Hf121": "O153 1.93, 11 C at 2.26 to 2.57", "O153": "C152 1.39, Hf121 1.93"}, "bader_charges_e": {"H108": 0.4, "Hf121": 2.28, "O153": -1.25, "sum over the atoms from the gas": -0.01}, "gap_eV": {"r²SCAN+rVV10": 4.14, "HSE06-D3(BJ)": 4.83}, "dipole_e_Å": 0.82}}, "vibrations": {"method": "r²SCAN+rVV10, harmonic, with imaginary wavenumbers written as negative", "moving_atoms": "C14H20HfO", "zero_point_energy_less_the_reactants_eV": 0.03, "wavenumbers_per_cm": [3246, 3237, 3228, 3222, 3208, 3207, 3196, 3195, 3109, 3100, 3076, 3071, 3071, 3061, 3023, 3011, 3011, 3005, 2985, 2953, 1524, 1524, 1494, 1490, 1487, 1486, 1478, 1476, 1469, 1445, 1442, 1436, 1428, 1423, 1417, 1402, 1398, 1378, 1377, 1267, 1261, 1257, 1253, 1187, 1180, 1175, 1169, 1094, 1090, 1071, 1066, 1056, 1056, 1046, 1045, 998, 988, 952, 950, 932, 924, 888, 873, 872, 862, 847, 831, 812, 798, 655, 647, 643, 640, 634, 631, 628, 570, 467, 450, 359, 343, 340, 330, 300, 296, 273, 252, 241, 210, 205, 193, 184, 175, 167, 144, 139, 125, 105, 91, 81, 69, 62, 48, 41, 38, 30, 27, 22]}, "positions_Å": "N100 10.64 14.50 13.92; H108 10.34 14.05 14.78; Hf121 9.64 12.43 17.37; C122 7.90 12.06 15.64; C123 7.46 13.24 16.30; C124 7.32 14.60 15.71; C125 7.14 12.89 17.63; C126 7.33 11.49 17.79; C127 7.77 10.97 16.56; H128 8.19 11.98 14.61; H129 6.38 14.67 15.16; H130 8.12 14.82 14.99; H131 7.34 15.36 16.49; H132 6.82 13.57 18.40; H133 7.17 10.93 18.70; H134 8.01 9.94 16.32; C135 11.64 11.77 16.00; C136 12.16 12.06 17.28; C137 13.09 13.18 17.63; C138 11.64 11.10 18.17; C139 10.82 10.20 17.44; C140 10.83 10.61 16.09; H141 11.83 12.33 15.09; H142 14.13 12.89 17.45; H143 12.99 13.47 18.68; H144 12.88 14.06 17.02; H145 11.84 11.05 19.23; H146 10.27 9.36 17.85; H147 10.28 10.16 15.28; C148 9.56 12.60 19.62; H149 10.51 13.01 20.00; H150 8.76 13.28 19.93; H151 9.40 11.65 20.14; C152 10.49 15.61 17.08; O153 10.12 14.27 17.07; H154 10.88 15.89 18.07; H155 9.64 16.26 16.85; H156 11.27 15.81 16.33"}, "reactions": [{"sort": "exchange of its OMe with the face's N–H", "equation": "N–H* + Hf(MeCp)₂Me(OMe) → N–Hf(MeCp)₂Me* + MeOH", "reacting_bonds": {"where_the_path's_search_began": "at an NH₂ bonded to one Si, with that group's own hydrogen", "bonds_to_form": ["H120–O153", "Hf121–N112"], "bonds_to_break": ["N112–H120"], "bonds_free_to_break_or_stay": ["Hf121–O153"]}, "outcome": "One saddle was found on the path.", "values": [{"quantity": "barrier, from the bound molecule to the highest saddle", "eV": {"r²SCAN+rVV10": 1.22, "HSE06-D3(BJ)": 1.25, "optB88-vdW": 1.26, "rev-vdW-DF2": 1.23, "ωB97M-V": 1.25}, "agreement": "The slab's 5 methods with dispersion span 0.04 eV, or 3% of r²SCAN+rVV10's value."}, {"quantity": "energy of the highest saddle, from the reactants apart", "eV": {"r²SCAN+rVV10": 0.26, "HSE06-D3(BJ)": 0.21, "optB88-vdW": 0.1, "rev-vdW-DF2": 0.42, "ωB97M-V": 0.19}, "agreement": "The slab's 5 methods with dispersion agree on the sign, and span 0.32 eV, or 123% of r²SCAN+rVV10's value."}, {"quantity": "energy of the path's last minimum, from the reactants apart. It lies near or above the products apart, and no barrier between the two is known", "eV": {"r²SCAN+rVV10": 0.25, "HSE06-D3(BJ)": 0.19, "optB88-vdW": 0.09, "rev-vdW-DF2": 0.42, "ωB97M-V": 0.12}, "agreement": "The slab's 5 methods with dispersion agree on the sign, and span 0.33 eV, or 132% of r²SCAN+rVV10's value."}, {"quantity": "reaction energy with the by-product in the gas, from the reactants apart", "eV": {"r²SCAN+rVV10": 0.22, "HSE06-D3(BJ)": 0.03, "optB88-vdW": 0.08, "rev-vdW-DF2": 0.32, "ωB97M-V": 0.1}, "agreement": "The slab's 5 methods with dispersion agree on the sign, and span 0.29 eV, or 132% of r²SCAN+rVV10's value."}], "states": [{"state": "the path's start", "is": "a minimum", "energy_eV": -0.85, "lengths_Å": {"H120–O153": 4.54, "Hf121–N112": 4.62, "N112–H120": 1.02, "Hf121–O153": 1.97}, "bonded_neighbours_Å": {"N112": "H116 1.01, H120 1.02, Si84 1.70", "H120": "N112 1.02", "Hf121": "O153 1.97, 11 C at 2.25 to 2.54", "O153": "C152 1.40, Hf121 1.97"}, "bader_charges_e": {"N112": -1.59, "H120": 0.42, "Hf121": 2.27, "O153": -1.23, "sum over the atoms from the gas": 0.01}, "gap_eV": {"r²SCAN+rVV10": 4.35, "HSE06-D3(BJ)": 5.04}, "dipole_e_Å": 0.99}, {"state": "the saddle", "is": "a saddle", "energy_eV": 0.25, "lengths_Å": {"H120–O153": 1.09, "Hf121–N112": 2.36, "N112–H120": 1.46, "Hf121–O153": 2.31}, "angles_deg": {"N112–H120–O153": 141, "Hf121–O153–H120": 83, "H120–N112–Hf121": 75, "O153–Hf121–N112": 62}, "imaginary_wavenumber_per_cm": 200, "bonded_neighbours_Å": {"N112": "H116 1.01, Si84 1.70, Hf121 2.36", "H120": "O153 1.09", "Hf121": "11 C at 2.31 to 2.62, O153 2.31, N112 2.36", "O153": "H120 1.09, C152 1.42, Hf121 2.31"}, "bader_charges_e": {"N112": -1.75, "H120": 0.6, "Hf121": 2.25, "O153": -1.23}, "gap_eV": {"r²SCAN+rVV10": 4.44, "HSE06-D3(BJ)": 5.01}, "dipole_e_Å": 1.02}, {"state": "the path's end", "is": "a minimum", "energy_eV": 0.25, "lengths_Å": {"H120–O153": 1.0, "Hf121–N112": 2.28, "N112–H120": 1.76, "Hf121–O153": 2.4}, "bonded_neighbours_Å": {"N112": "H116 1.01, Si84 1.69, Hf121 2.28", "H120": "O153 1.00", "Hf121": "N112 2.28, 11 C at 2.31 to 2.62, O153 2.40", "O153": "H120 1.00, C152 1.42, Hf121 2.40"}, "bader_charges_e": {"N112": -1.77, "H120": 0.62, "Hf121": 2.26, "O153": -1.22}, "gap_eV": {"r²SCAN+rVV10": 4.28, "HSE06-D3(BJ)": 4.77}, "dipole_e_Å": 1.05}, {"state": "the surface after the step", "is": "a minimum", "lengths_Å": {"Hf121–N112": 2.08}, "bonded_neighbours_Å": {"N112": "H116 1.02, Si84 1.70, Hf121 2.08", "Hf121": "N112 2.08, 11 C at 2.25 to 2.61"}, "bader_charges_e": {"N112": -1.77, "Hf121": 2.24}, "gap_eV": {"r²SCAN+rVV10": 4.1, "HSE06-D3(BJ)": 4.92}, "band_edges_from_the_vacuum_eV": {"r²SCAN+rVV10": {"highest_filled": -5.27, "lowest_empty": -1.17}, "HSE06-D3(BJ)": {"highest_filled": -5.74, "lowest_empty": -0.82}}, "dipole_e_Å": 1.2}, {"state": "the leaving gas", "is": "a molecule of CH₄O", "lengths_Å": {"H120–O153": 0.96}, "bonded_neighbours_Å": {"H120": "O153 0.96", "O153": "H120 0.96, C152 1.42"}, "bader_charges_e": {"H120": 0.56, "O153": -1.11}, "homo_lumo_gap_eV": {"r²SCAN+rVV10": 6.42, "HSE06-D3(BJ)": 7.07}}], "vibrations_at_its_top": {"method": "r²SCAN+rVV10, harmonic, with imaginary wavenumbers written as negative", "moving_atoms": "C14H22HfNO", "zero_point_energy_less_the_reactants_eV": 0.03, "wavenumbers_per_cm": [3539, 3263, 3243, 3235, 3231, 3224, 3215, 3209, 3208, 3113, 3110, 3095, 3079, 3065, 3062, 3056, 3053, 3018, 3008, 2994, 2979, 2017, 1526, 1524, 1503, 1499, 1496, 1494, 1483, 1478, 1474, 1462, 1457, 1450, 1439, 1416, 1413, 1403, 1395, 1381, 1379, 1333, 1279, 1268, 1265, 1260, 1182, 1177, 1164, 1099, 1089, 1085, 1077, 1074, 1065, 1054, 1047, 1047, 1021, 999, 988, 957, 947, 938, 919, 913, 899, 879, 873, 869, 835, 826, 809, 801, 707, 684, 646, 645, 638, 635, 631, 624, 616, 547, 440, 434, 420, 357, 349, 341, 339, 331, 318, 306, 293, 285, 275, 269, 241, 198, 183, 173, 167, 154, 144, 142, 120, 108, 107, 99, 81, 69, 67, 38, 27, 24, -179]}, "positions_Å": {"the saddle": "Si84 -0.23 5.90 12.92; N112 -0.49 5.51 14.56; H116 -0.48 4.50 14.66; H120 -1.72 5.91 15.23; Hf121 0.20 6.43 16.62; C122 1.46 4.25 16.16; C123 0.51 3.96 17.18; C124 -0.64 3.01 17.11; C125 0.90 4.69 18.33; C126 2.04 5.45 18.01; C127 2.39 5.17 16.67; H128 1.46 3.86 15.16; H129 -1.28 3.11 17.99; H130 -0.29 1.97 17.08; H131 -1.28 3.16 16.23; H132 0.40 4.67 19.28; H133 2.56 6.11 18.69; H134 3.22 5.59 16.11; C135 0.25 8.47 15.15; C136 -0.31 8.98 16.34; C137 -1.67 9.57 16.50; C138 0.67 8.84 17.36; C139 1.84 8.29 16.78; C140 1.57 8.04 15.42; H141 -0.26 8.44 14.20; H142 -1.64 10.43 17.18; H143 -2.38 8.86 16.92; H144 -2.06 9.91 15.54; H145 0.54 9.12 18.39; H146 2.77 8.10 17.30; H147 2.26 7.63 14.70; C148 -0.90 6.79 18.62; H149 -1.59 7.63 18.56; H150 -1.48 5.92 18.94; H151 -0.20 7.01 19.44; C152 -3.20 5.91 16.79; O153 -2.06 6.41 16.13; H154 -3.27 6.35 17.78; H155 -3.16 4.82 16.90; H156 -4.11 6.16 16.23", "the surface after the step": "Si84 -0.25 5.91 12.87; N112 -0.50 5.42 14.48; H116 -1.30 4.78 14.51; Hf121 -0.12 6.05 16.42; C122 0.59 3.64 16.67; C123 -0.70 3.68 17.23; C124 -1.92 2.96 16.75; C125 -0.63 4.51 18.39; C126 0.69 4.97 18.53; C127 1.45 4.45 17.45; H128 0.87 3.14 15.76; H129 -2.81 3.30 17.28; H130 -1.83 1.88 16.93; H131 -2.10 3.09 15.68; H132 -1.46 4.74 19.03; H133 1.06 5.62 19.31; H134 2.50 4.61 17.27; C135 0.42 8.27 15.33; C136 -0.19 8.66 16.55; C137 -1.40 9.53 16.68; C138 0.63 8.18 17.60; C139 1.77 7.56 17.03; C140 1.63 7.60 15.63; H141 0.01 8.46 14.35; H142 -1.08 10.55 16.90; H143 -2.05 9.21 17.49; H144 -1.97 9.56 15.76; H145 0.44 8.31 18.65; H146 2.59 7.12 17.58; H147 2.31 7.17 14.90; C148 -2.27 6.50 16.93; H149 -2.65 7.27 16.25; H150 -2.89 5.61 16.79; H151 -2.45 6.86 17.94"}}, {"sort": "exchange of its Me with the face's N–H", "equation": "N–H* + Hf(MeCp)₂Me(OMe) → N–Hf(MeCp)₂(OMe)* + CH₄", "reacting_bonds": {"where_the_path's_search_began": "at an NH₂ bonded to one Si, with that group's own hydrogen", "bonds_to_form": ["H120–C148", "Hf121–N112"], "bonds_to_break": ["N112–H120", "Hf121–C148"]}, "outcome": "One saddle was found on the path.", "values": [{"quantity": "barrier, from the bound molecule to the highest saddle", "eV": {"r²SCAN+rVV10": 1.34, "HSE06-D3(BJ)": 1.42, "optB88-vdW": 1.39, "rev-vdW-DF2": 1.36, "ωB97M-V": 1.5}, "agreement": "The slab's 5 methods with dispersion span 0.16 eV, or 12% of r²SCAN+rVV10's value."}, {"quantity": "energy of the highest saddle, from the reactants apart", "eV": {"r²SCAN+rVV10": 0.38, "HSE06-D3(BJ)": 0.38, "optB88-vdW": 0.24, "rev-vdW-DF2": 0.55, "ωB97M-V": 0.45}, "agreement": "The slab's 5 methods with dispersion agree on the sign, and span 0.31 eV, or 82% of r²SCAN+rVV10's value."}, {"quantity": "reaction energy with all the products on the surface, from the reactants apart", "eV": {"r²SCAN+rVV10": -1.83, "HSE06-D3(BJ)": -1.9, "optB88-vdW": -2.04, "rev-vdW-DF2": -1.65, "ωB97M-V": -1.91}, "agreement": "The slab's 5 methods with dispersion agree on the sign, and span 0.39 eV, or 21% of r²SCAN+rVV10's value."}, {"quantity": "reaction energy with the by-product in the gas, from the reactants apart", "eV": {"r²SCAN+rVV10": -1.59, "HSE06-D3(BJ)": -1.65, "optB88-vdW": -1.74, "rev-vdW-DF2": -1.43, "ωB97M-V": -1.65}, "agreement": "The slab's 5 methods with dispersion agree on the sign, and span 0.31 eV, or 19% of r²SCAN+rVV10's value."}, {"quantity": "desorption energy of the by-product, which includes the surface's relaxation afterwards, with no barrier searched for", "eV": {"r²SCAN+rVV10": 0.24, "HSE06-D3(BJ)": 0.25, "optB88-vdW": 0.31, "rev-vdW-DF2": 0.22, "ωB97M-V": 0.26}, "agreement": "The slab's 5 methods with dispersion agree on the sign, and span 0.09 eV, or 38% of r²SCAN+rVV10's value."}], "states": [{"state": "the saddle", "is": "a saddle", "energy_eV": 0.38, "lengths_Å": {"H120–C148": 1.48, "Hf121–N112": 2.3, "N112–H120": 1.22, "Hf121–C148": 2.67}, "angles_deg": {"N112–H120–C148": 165, "Hf121–C148–H120": 54, "H120–N112–Hf121": 68, "C148–Hf121–N112": 65}, "imaginary_wavenumber_per_cm": 1082, "bonded_neighbours_Å": {"N112": "H116 1.02, H120 1.22, Si84 1.71, Hf121 2.30", "H120": "N112 1.22, Hf121 2.16", "Hf121": "O153 2.05, H120 2.16, N112 2.30, 11 C at 2.48 to 2.67", "C148": "H151 1.09, H149 1.09, H150 1.09, Hf121 2.67"}, "bader_charges_e": {"N112": -1.7, "H120": 0.4, "Hf121": 2.33, "C148": -0.41}, "gap_eV": {"r²SCAN+rVV10": 3.96, "HSE06-D3(BJ)": 4.76}, "dipole_e_Å": 1.16}, {"state": "the path's end", "is": "a minimum", "energy_eV": -1.83, "lengths_Å": {"H120–C148": 1.09, "Hf121–N112": 2.1, "N112–H120": 3.41, "Hf121–C148": 4.66}, "bonded_neighbours_Å": {"N112": "H116 1.01, Si84 1.70, Hf121 2.10", "H120": "C148 1.09", "Hf121": "O153 1.98, N112 2.10, 10 C at 2.49 to 2.60", "C148": "H150 1.09, H149 1.09, H120 1.09, H151 1.09"}, "bader_charges_e": {"N112": -1.78, "H120": 0.02, "Hf121": 2.35, "C148": -0.01}, "gap_eV": {"r²SCAN+rVV10": 4.38, "HSE06-D3(BJ)": 5.06}, "dipole_e_Å": 1.25}, {"state": "the surface after the step", "is": "a minimum", "lengths_Å": {"Hf121–N112": 2.1}, "bonded_neighbours_Å": {"N112": "H116 1.01, Si84 1.70, Hf121 2.10", "Hf121": "O153 1.98, N112 2.10, 10 C at 2.49 to 2.60"}, "bader_charges_e": {"N112": -1.78, "Hf121": 2.35}, "gap_eV": {"r²SCAN+rVV10": 4.39, "HSE06-D3(BJ)": 5.05}, "band_edges_from_the_vacuum_eV": {"r²SCAN+rVV10": {"highest_filled": -5.19, "lowest_empty": -0.81}, "HSE06-D3(BJ)": {"highest_filled": -5.67, "lowest_empty": -0.62}}, "dipole_e_Å": 1.27}]}], "rates": {"about": "Rates are by transition-state theory, from each named method's energies on r²SCAN+rVV10's structures, with a value for each temperature. The spread is the range of the methods' logarithms. rev-vdW-DF2 and optB88-vdW are close kin, so their agreement shows little. Gases are ideal, with their translation, rigid rotation, symmetry number and spin. Calculated vibrations are r²SCAN+rVV10's harmonic ones, of the whole molecule and of the surface's light atoms that it engages. A small imaginary one counts as real, and any under 50 cm⁻¹ is raised to that. Estimated vibrations come from a rule of ours, which turns a gas's rigid motions into soft vibrations and is fitted to calculated ones, so their prefactors are only typical ones. On 919 calculated states, most of them outside that fit, it misses the free energy's thermal part by 12% on average (about 13-fold in a rate at 280 °C), and by far more with bulky ligands, so it's shifted to match a like calculated state where there is one. Every site is taken to cover 0.2 nm², to match the calculated one, to ignore its neighbours and to trap each molecule that strikes it while it's empty. Desorption follows from that by detailed balance. “At once” marks a constant over kT/h, about 10¹³ s⁻¹, where this theory fails and no spread is given. A reaction's rate is how fast an unreacted site is converted for good, if that were its only reaction. A product can fall back until its by-product leaves, or until a further step uses it up, which is assumed to take a second. Only the time that a site spends unreacted is counted, so a rate can exceed that step's. The rate includes the wait for a molecule, so it can't exceed the collisions, and methods that all reach that limit may still differ on the barrier. Tunnelling, other conformers and a weakly bound molecule's free gliding are left out, so the spread isn't the whole error. These are single steps on an ideal face, and not rates of growth.", "celsius": [150, 250, 350, 450], "gas_pressure_Pa": 10, "log10_collisions_with_a_site_per_second": [4.1, 4.1, 4.0, 4.0], "the_whole_molecule": {"vibrations": "calculated", "entropy_of_adsorption_J_per_mol_K_at_250_C_and_1_bar": -205, "desorption": {"log10_prefactor_per_second_at_250_C": 18.6, "arrhenius_activation_energy_eV_at_250_C": {"r²SCAN+rVV10": 0.85, "rev-vdW-DF2": 0.7, "optB88-vdW": 1.04, "HSE06-D3(BJ)": 0.92, "ωB97M-V": 0.94}, "log10_rate_constant_per_second": {"r²SCAN+rVV10": [8.5, 10.4, 11.7, 12.6], "rev-vdW-DF2": [10.2, 11.8, 12.9, "at once"], "optB88-vdW": [6.2, 8.6, 10.2, 11.3], "HSE06-D3(BJ)": [7.5, 9.7, 11.1, 12.1], "ωB97M-V": [7.4, 9.5, 11.0, 12.0], "spread": [4.0, 3.2, 2.7, null]}}, "log10_share_of_sites_taken_if_it_did_not_react": {"r²SCAN+rVV10": [-4.3, -6.3, -7.7, -8.6], "rev-vdW-DF2": [-6.1, -7.7, -8.8, -9.6], "optB88-vdW": [-2.1, -4.5, -6.1, -7.3], "HSE06-D3(BJ)": [-3.4, -5.6, -7.0, -8.1], "ωB97M-V": [-3.3, -5.5, -6.9, -8.0], "spread": [4.0, 3.2, 2.7, 2.3]}}, "reactions": [{"equation": "N–H* + Hf(MeCp)₂Me(OMe) → N–Hf(MeCp)₂Me* + MeOH", "vibrations": "calculated", "over_its_transition_state_from_the_bound_molecule": {"log10_prefactor_per_second_at_250_C": 10.0, "arrhenius_activation_energy_eV_at_250_C": {"r²SCAN+rVV10": 1.16, "rev-vdW-DF2": 1.18, "optB88-vdW": 1.2, "HSE06-D3(BJ)": 1.19, "ωB97M-V": 1.19}, "log10_rate_constant_per_second": {"r²SCAN+rVV10": [-3.8, -1.2, 0.6, 1.9], "rev-vdW-DF2": [-4.1, -1.4, 0.5, 1.8], "optB88-vdW": [-4.3, -1.6, 0.3, 1.6], "HSE06-D3(BJ)": [-4.2, -1.5, 0.4, 1.7], "ωB97M-V": [-4.2, -1.5, 0.4, 1.7], "spread": [0.5, 0.4, 0.3, 0.3]}}, "log10_reverse_rate_constant_per_second": {"r²SCAN+rVV10": ["at once", 12.9, 12.8, 12.8], "rev-vdW-DF2": ["at once", 13.0, 12.9, 12.9], "optB88-vdW": ["at once", 12.9, 12.8, 12.8], "HSE06-D3(BJ)": [12.9, 12.8, 12.7, 12.7], "ωB97M-V": [12.2, 12.3, 12.3, 12.3], "spread": [null, 0.7, 0.6, 0.6]}, "log10_chance_that_a_colliding_molecule_reacts_before_it_leaves": {"r²SCAN+rVV10": [-12.4, -11.6, -11.1, -10.7], "rev-vdW-DF2": [-14.5, -13.2, -12.4, -11.8], "optB88-vdW": [-10.5, -10.1, -9.9, -9.6], "HSE06-D3(BJ)": [-11.7, -11.1, -10.7, -10.4], "ωB97M-V": [-11.6, -11.0, -10.6, -10.3], "spread": [4.0, 3.1, 2.5, 2.2]}, "log10_rate_per_site_per_second_if_it_were_the_only_reaction": {"r²SCAN+rVV10": [-8.3, -7.5, -7.1, -6.7], "rev-vdW-DF2": [-10.3, -9.1, -8.4, -7.8], "optB88-vdW": [-6.4, -6.1, -5.8, -5.6], "HSE06-D3(BJ)": [-7.6, -7.1, -6.7, -6.4], "ωB97M-V": [-7.4, -6.9, -6.6, -6.3], "spread": [3.9, 3.0, 2.6, 2.2]}}, {"equation": "N–H* + Hf(MeCp)₂Me(OMe) → N–Hf(MeCp)₂(OMe)* + CH₄", "vibrations": "calculated and estimated", "over_its_transition_state_from_the_bound_molecule": {"log10_prefactor_per_second_at_250_C": 10.3, "log10_rate_constant_per_second": {"r²SCAN+rVV10": [-4.6, -1.8, 0.2, 1.6], "rev-vdW-DF2": [-4.8, -1.9, 0.0, 1.4], "optB88-vdW": [-5.2, -2.2, -0.2, 1.2], "HSE06-D3(BJ)": [-5.5, -2.5, -0.4, 1.0], "ωB97M-V": [-6.4, -3.2, -1.1, 0.5], "spread": [1.8, 1.4, 1.3, 1.1]}}, "log10_rate_per_site_per_second_if_it_were_the_only_reaction": {"r²SCAN+rVV10": [-8.9, -8.1, -7.5, -7.0], "rev-vdW-DF2": [-10.9, -9.7, -8.8, -8.2], "optB88-vdW": [-7.2, -6.7, -6.3, -6.0], "HSE06-D3(BJ)": [-8.9, -8.1, -7.5, -7.0], "ωB97M-V": [-9.7, -8.7, -8.0, -7.5], "spread": [3.7, 3.0, 2.5, 2.2]}}]}, "notes_on_the_results": {"doubts": ["Its top sheet keeps the crystal's tilts. In r²SCAN+rVV10 another pattern of tilts is lower, by 9 meV for each NH₂."]}, "run_times": ["placing of the adsorbate's starts, by geometry alone: 7 s on 4 vCPUs (AMD EPYC).", "relaxations with a learned potential, and not DFT, 2 runs (156 atoms): 3 to 64 s each on one shared H100.", "anneals by molecular dynamics, and relaxations with a learned potential, and not DFT, 3 runs (150 to 156 atoms): 33 to 54 s each on one shared H100.", "search for poses with the learned potential PET-MAD-S 1.6.0 and D3 (156 atoms): 2,332 s on 16 vCPUs (AMD EPYC).", "r²SCAN+rVV10 relaxation, with the learned potential PET-MAD choosing the steps, 14 runs (120 to 156 atoms): 45 to 338 s each on 16 vCPUs (AMD EPYC, Intel Xeon).", "r²SCAN+rVV10 single point, with a search for lower electronic states, 15 runs (120 to 156 atoms): 64 to 439 s each on 16 vCPUs (AMD EPYC, Intel Xeon).", "r²SCAN+rVV10 relaxation of a molecule in the DFT code, with the learned potential PET-MAD choosing the steps (36 atoms): 74 s on 16 vCPUs (AMD EPYC).", "r²SCAN+rVV10 single point of a molecule in the DFT code, with a search for lower electronic states (36 atoms): 57 s on 16 vCPUs (AMD EPYC).", "search for the step's paths with the learned potential PET-MAD and D3(BJ), 2 runs (156 atoms): 7,502 to 8,393 s each on 16 vCPUs (AMD EPYC).", "first guesses at the step's saddles with the learned potential PET-MAD and D3(BJ), 2 runs (156 atoms): 586 to 777 s each on 16 vCPUs (AMD EPYC, Intel Xeon).", "searches for saddles and their ends with a learned potential, and not DFT, 6 runs (156 atoms): 34 to 440 s each on one shared H100.", "turning groups about their bonds, with no energies, 2 runs: 2 to 4 s each on 4 vCPUs (AMD EPYC).", "checks of the proposed structures with the learned potential PET-MAD and D3(BJ), 2 runs (156 atoms): 559 to 1,781 s each on 8 vCPUs (AMD EPYC, Intel Xeon).", "r²SCAN+rVV10 search for saddles and their ends in the DFT code, with the learned potential PET-MAD choosing the steps, 2 runs (156 atoms): 1,019 to 5,044 s each on 32 vCPUs (AMD EPYC, Intel Xeon).", "r²SCAN+rVV10 relaxation of a molecule in the DFT code, with the learned potential PET-MAD choosing the steps, 2 runs (5 to 6 atoms): 11 to 25 s each on 8 vCPUs (AMD EPYC).", "r²SCAN+rVV10 single point of a molecule in the DFT code, with a search for lower electronic states, 2 runs (5 to 6 atoms): 28 s each on 8 vCPUs (AMD EPYC, Intel Xeon).", "rev-vdW-DF2 single point of a molecule in the DFT code, with a search for lower electronic states (36 atoms): 27 s on 16 vCPUs (AMD EPYC).", "optB88-vdW single point of a molecule in the DFT code, with a search for lower electronic states (36 atoms): 40 s on 16 vCPUs (Intel Xeon).", "HSE06-D3(BJ) single point of a molecule in the DFT code, with a search for lower electronic states (36 atoms): 16 s on one H200.", "ωB97M-V single point of a molecule in the DFT code, with a search for lower electronic states (36 atoms): 22 s on one H200.", "rev-vdW-DF2 single point of a molecule in the DFT code, with a search for lower electronic states, 2 runs (5 to 6 atoms): 16 to 46 s each on 8 vCPUs (Intel Xeon).", "optB88-vdW single point of a molecule in the DFT code, with a search for lower electronic states, 2 runs (5 to 6 atoms): 16 to 49 s each on 8 vCPUs (Intel Xeon).", "HSE06-D3(BJ) single point of a molecule in the DFT code, with a search for lower electronic states, 2 runs (5 to 6 atoms): 18 to 51 s each on 8 vCPUs (Intel Xeon).", "ωB97M-V single point of a molecule in the DFT code, with a search for lower electronic states, 2 runs (5 to 6 atoms): 57 to 118 s each on 8 vCPUs (Intel Xeon).", "rev-vdW-DF2 single point, with a search for lower electronic states, 2 runs (120 to 156 atoms): 80 to 114 s each on 16 vCPUs (AMD EPYC, Intel Xeon).", "optB88-vdW single point, with a search for lower electronic states, 2 runs (120 to 156 atoms): 37 to 136 s each on 16 vCPUs (AMD EPYC, Intel Xeon).", "HSE06-D3(BJ) single point, with a search for lower electronic states, 2 runs (120 to 156 atoms): 269 to 299 s each on 16 vCPUs (AMD EPYC, Intel Xeon).", "ωB97M-V single point, with a search for lower electronic states, 2 runs (120 to 156 atoms): 694 to 2,547 s each on 16 vCPUs (Intel Xeon).", "rev-vdW-DF2 single points on 4 structures in the DFT code, with a search for lower electronic states, 2 runs (156 atoms): 346 to 349 s each on 16 vCPUs (AMD EPYC, Intel Xeon).", "optB88-vdW single points on 4 structures in the DFT code, with a search for lower electronic states, 2 runs (156 atoms): 283 to 570 s each on 16 vCPUs (AMD EPYC, Intel Xeon).", "HSE06-D3(BJ) single points on 4 structures in the DFT code, with a search for lower electronic states, 2 runs (156 atoms): 911 to 1,026 s each on 16 vCPUs (AMD EPYC).", "ωB97M-V single points on 4 structures in the DFT code, with a search for lower electronic states, 2 runs (156 atoms): 5,562 to 7,092 s each on 16 vCPUs (AMD EPYC, Intel Xeon).", "r²SCAN+rVV10 force constants by finite differences in the DFT code, 17 runs (36 to 156 atoms): 217 to 3,879 s each on 16 vCPUs (AMD EPYC, Intel Xeon).", "r²SCAN+rVV10 force constants by finite differences in the DFT code (6 atoms): 104 s on 8 vCPUs (AMD EPYC)."]}